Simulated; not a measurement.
{"formula": "CaAgF6", "space_group": "C2/m", "property": "Bader charges", "method": {"name": "r²SCAN, with Bader's analysis of the density", "program": "our DFT code", "known_error": "In our tests on over 100 crystals, our DFT code's and VASP's mean charges of an element differed by 0.01 e in the median, and by about 0.3 e at most, in perchlorates, where our DFT code's match a calculation with all the electrons."}, "notes": ["Sites are numbered by element in the order of the structure's list, and are given only where an element's atoms differ by 0.05 e or more.", "A Bader charge is not an oxidation state: in a salt it's usually smaller, and in an alloy it also counts how the atoms share the space.", "Our own script averages the atoms' charges, and gives any maximum of the density on a bond between two like atoms of a non-metal or metalloid to those atoms.", "The remaining notes are on the crystal's structure and ground state.", "r²SCAN can choose the wrong magnetic order, or give one to a crystal that really has none."], "caution": "The crystal's structure or ground state is in some doubt; see the notes after the results.", "values": {"mean_charges_e": {"Ag": 1.79, "Ca": 1.74, "F": -0.59}, "charges_of_unlike_sites_e": {"F1": -0.52, "F2": -0.62}, "mean_basin_volumes_Å3": {"Ag": 11.2, "Ca": 12.0, "F": 13.4}}, "structure": {"cell": {"a": 6.376, "b": 6.102, "c": 5.697, "beta": 110.81}, "sites": [["Ag", "2a", 0, 0, 0], ["Ca", "2d", 0, 0.5, 0.5], ["F", "4i", 0.3045, 0, 0.031], ["F", "8j", 0.1107, 0.2072, 0.2983]], "relaxed_in": "r²SCAN", "starting_structure": "a calculated one from the Alexandria database"}, "ground_state": {"method": "r²SCAN", "program": "our DFT code", "energy_above_hull_meV_per_atom": 49, "magnetic_order": "antiferromagnetic"}, "notes_on_the_results": {"notes": ["The remaining notes are on the crystal's structure and ground state.", "Without a U, the gap in r²SCAN of a compound with moments on an open d shell can be several times too narrow."]}, "run_times": {"this_property": ["Our DFT code, r²SCAN single point with Bader charges (16 atoms, 180 k-points, spin-polarised): 12 s on 16 vCPUs (AMD EPYC)."]}}